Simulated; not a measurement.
{"material": "amorphous C₅₅H₃₃Si₁₂ at 2.372 g/cm³", "family": "covalent amorphous films", "design": {"base": "C", "second": "Si", "second_percent": 12, "third": "H", "third_percent": 33, "fourth": null, "fourth_percent": 0, "packing": 95}, "nominal_atomic_percent": {"C": 55.0, "H": 33.0, "Si": 12.0}, "method": "One cell of this glass, which learned potentials quenched from the melt and DFT then relaxed. One cell's values scatter about the glass's. Springs hindered gas molecules from forming while it was hot, and where there is Si they also hinder any O from bonding to C or H. The density is an input. So fast a quench leaves far more dangling bonds than a real film has, and the composition may really crystallise or unmix. VASP then calculated the cells in r²SCAN+rVV10 at one k-point, without spin. A cell counts as relaxed if no force is over 0.15 eV/Å. A learned potential proposes how the ions follow a strain or a field, and directions in which it slides are pinned. That can leave one cell's modulus a fifth too high. The moduli are Voigt's averages, an upper bound. Neighbours are counted within 0.4 Å of the sum of their covalent radii but not across four-membered rings, and their means are over the atoms other than hydrogen. The mean bond length averages each kind of bond's median, and leaves out bonds to hydrogen. The formation energy is from the elements' crystals and molecules, whose runs had their own cutoff and k-meshes, with no correction. The electrons' responses are plain r²SCAN's. The spectrum is of independent electrons on a finer mesh, with the empty bands raised by HSE06's shift. The index is at 633 nm, from ε∞ in a finite field, with that spectrum's dispersion. A defect's absorption can pull a cell's index below √ε∞.", "check_against_measurements": {"summary": "Against measurements on deposited films, at their measured densities, this method's mean error, and its root-mean-square error in a change, were: Young's modulus 15% high and 31% (9 cases, and 4 with no value); index 31% high and 76% (10 cases, and 7 with no value); dielectric constant κ 4% low and 23% (13 cases, and 1 with no value). Over amorphous materials of all sorts, they were 1% high and 2% for 50 bond lengths, and 1% high and 13% for 53 coordination numbers. The index did no better than predicting no change. No formation energy or thermal conductivity was compared.", "properties": {"Young's modulus": {"bar": "missed, with an error in a change of 31%, against a bar of 22% and 143% for predicting no change", "least_change_taken_as_resolved": "37%"}, "dielectric constant κ": {"bar": "missed, with an error in a change of 23%, against a bar of 15% and 40% for predicting no change", "least_change_taken_as_resolved": "27%"}, "mean bond length": {"bar": "missed, with an error in a change of 2.7% among films, against a bar of 2% and 22% for predicting no change", "least_change_taken_as_resolved": "4%"}, "mean coordination number": {"bar": "missed, with an error in a change of 13% (15% among films), against a bar of 10% and 69% for predicting no change", "least_change_taken_as_resolved": "17%"}}, "failed": {"refractive index": "an error in a change of 76%, against a bar of 3.5% and 18% for predicting no change"}}, "atoms_in_the_cell": {"C": 73, "H": 44, "Si": 16}, "density_g_per_cm3": 2.372, "youngs_modulus_gpa": 209.974, "mean_coordination": 3.742, "mean_bond_length_angstrom": 1.689, "formation_energy_ev_per_atom": 0.287, "pressure_gpa": 8.637, "bulk_modulus_gpa": 148.591, "shear_modulus_gpa": 83.027, "failures": [], "structure_from_the_learned_potential": {"cubic_cell_side_angstrom": 9.863, "positions_angstrom": {"C": [[3.294, 6.289, 5.978], [4.732, 5.689, 1.619], [2.077, 4.341, 1.571], [7.746, 2.619, 6.488], [8.85, 5.827, 9.216], [2.46, 5.477, 7.041], [0.848, 2.64, 9.293], [3.725, 5.349, 4.79], [4.49, 9.598, 7.371], [5.802, 9.612, 9.499], [9.338, 0.928, 8.2], [1.726, 2.052, 4.652], [0.546, 4.387, 3.792], [4.215, 2.611, 7.574], [2.718, 8.024, 9.096], [8.909, 6.19, 0.741], [2.603, 4.741, 4.263], [4.413, 4.39, 1.776], [0.507, 2.043, 7.99], [3.508, 0.402, 8.329], [3.343, 7.466, 0.482], [2.266, 9.159, 1.879], [0.107, 5.592, 2.979], [1.284, 5.217, 9.206], [8.565, 8.692, 7.294], [2.321, 7.664, 1.572], [9.454, 0.276, 9.58], [5.453, 8.954, 8.352], [5.759, 6.185, 2.563], [5.103, 3.657, 2.828], [6.933, 7.171, 9.002], [5.372, 1.675, 4.138], [7.198, 7.765, 0.347], [1.09, 9.269, 6.911], [0.068, 5.301, 8.5], [2.502, 5.236, 8.501], [2.384, 7.494, 5.329], [6.511, 8.985, 0.757], [1.387, 4.839, 4.962], [4.573, 2.406, 3.328], [9.861, 4.943, 7.038], [5.942, 7.654, 8.139], [2.462, 0.24, 0.639], [9.276, 2.472, 2.7], [7.421, 1.389, 5.585], [9.735, 5.278, 1.506], [3.728, 1.739, 8.686], [1.97, 2.398, 3.164], [0.739, 1.714, 2.399], [4.167, 6.218, 0.359], [0.25, 2.292, 5.051], [9.421, 3.232, 4.028], [3.63, 4.941, 9.49], [6.793, 1.953, 4.319], [5.326, 6.686, 7.319], [7.232, 5.266, 7.455], [9.516, 9.829, 7.03], [4.354, 7.13, 6.531], [1.294, 5.072, 6.338], [2.822, 9.491, 9.262], [1.156, 4.979, 0.814], [4.362, 8.572, 6.195], [1.901, 3.943, 3.045], [3.324, 3.939, 0.85], [3.385, 8.604, 5.046], [5.734, 8.808, 2.089], [3.358, 1.867, 2.712], [7.759, 7.554, 2.659], [1.129, 8.034, 6.024], [7.658, 6.073, 8.578], [6.235, 7.596, 2.849], [5.748, 5.275, 7.382], [8.048, 7.146, 1.245]], "H": [[0.621, 7.227, 6.549], [9.049, 7.938, 7.92], [6.764, 0.669, 6.085], [5.94, 9.683, 2.711], [4.667, 8.802, 1.963], [2.612, 7.134, 2.481], [3.107, 9.298, 2.55], [5.01, 6.583, 9.637], [5.022, 0.566, 6.905], [8.507, 0.327, 0.243], [5.378, 0.715, 9.691], [7.029, 1.516, 1.618], [3.945, 2.176, 6.598], [4.999, 0.738, 4.544], [6.128, 3.474, 2.477], [6.058, 7.814, 3.904], [7.299, 9.677, 1.08], [1.352, 7.292, 1.245], [0.022, 3.275, 9.629], [7.586, 4.262, 7.658], [1.683, 7.677, 9.04], [3.946, 8.357, 4.142], [1.713, 3.258, 9.192], [2.435, 2.593, 5.277], [1.778, 0.161, 6.544], [7.767, 9.101, 7.908], [3.718, 3.586, 7.483], [6.649, 5.665, 2.189], [1.426, 1.62, 7.574], [4.126, 8.176, 0.693], [2.056, 7.079, 4.379], [3.202, 7.704, 8.178], [9.584, 9.125, 1.787], [1.401, 9.048, 7.912], [5.322, 2.661, 7.426], [0.994, 6.227, 2.971], [9.704, 9.079, 9.536], [5.379, 8.708, 5.771], [2.914, 9.565, 4.877], [7.686, 4.401, 2.685], [1.953, 0.996, 4.774], [3.371, 0.821, 2.955], [8.075, 8.606, 2.796], [5.369, 4.75, 6.503]], "Si": [[8.758, 6.628, 3.908], [7.683, 1.903, 8.186], [0.021, 8.476, 4.594], [7.714, 7.994, 5.77], [7.521, 3.711, 4.826], [9.608, 3.061, 6.665], [0.678, 9.669, 2.757], [7.841, 1.252, 2.914], [8.374, 5.684, 5.999], [8.521, 3.777, 1.594], [6.855, 3.004, 0.134], [3.418, 1.99, 0.666], [5.265, 4.274, 8.878], [5.421, 5.039, 4.07], [0.896, 1.254, 0.599], [9.108, 0.691, 5.324]]}}, "structure_relaxed_by_dft": {"cubic_cell_side_angstrom": 9.863, "positions_angstrom": {"C": [[3.262, 6.264, 5.979], [4.724, 5.7, 1.518], [2.032, 4.327, 1.585], [7.658, 2.331, 6.843], [8.776, 5.807, 9.247], [2.409, 5.45, 7.058], [0.82, 2.58, 9.361], [3.698, 5.367, 4.775], [4.496, 9.623, 7.26], [6.225, 0.063, 9.14], [9.411, 0.747, 8.33], [1.648, 2.071, 4.744], [0.515, 4.396, 3.8], [4.283, 2.647, 7.668], [2.747, 8.033, 9.092], [8.862, 6.229, 0.751], [2.585, 4.73, 4.273], [4.354, 4.435, 1.76], [0.464, 1.953, 8.064], [3.563, 0.395, 8.306], [3.36, 7.438, 0.455], [2.375, 9.135, 1.896], [0.057, 5.615, 3.006], [1.197, 5.164, 9.22], [8.669, 8.519, 7.289], [2.382, 7.64, 1.579], [9.736, 0.033, 9.639], [5.585, 9.053, 8.136], [5.719, 6.287, 2.453], [5.03, 3.743, 2.847], [6.918, 7.225, 8.987], [5.325, 1.816, 4.224], [7.266, 7.898, 0.257], [1.134, 9.24, 6.896], [9.863, 5.244, 8.527], [2.442, 5.178, 8.476], [2.354, 7.449, 5.296], [6.662, 9.194, 0.582], [1.349, 4.836, 4.98], [4.504, 2.506, 3.407], [9.796, 4.897, 7.066], [5.942, 7.733, 8.081], [2.648, 0.229, 0.679], [9.254, 2.426, 2.718], [7.299, 1.428, 5.672], [9.662, 5.287, 1.533], [3.733, 1.733, 8.694], [1.923, 2.401, 3.245], [0.737, 1.665, 2.468], [4.136, 6.177, 0.258], [0.155, 2.328, 5.111], [9.383, 3.241, 4.032], [3.561, 4.893, 9.476], [6.756, 2.125, 4.421], [5.288, 6.713, 7.318], [7.169, 5.277, 7.465], [9.544, 9.736, 7.087], [4.317, 7.124, 6.52], [1.217, 5.058, 6.342], [2.921, 9.489, 9.27], [1.1, 4.972, 0.839], [4.333, 8.556, 6.123], [1.858, 3.94, 3.072], [3.275, 3.939, 0.859], [3.348, 8.554, 4.977], [5.747, 8.996, 1.827], [3.309, 1.902, 2.8], [7.693, 7.662, 2.61], [1.137, 8.013, 6.004], [7.599, 6.076, 8.599], [6.152, 7.752, 2.67], [5.686, 5.301, 7.407], [8.056, 7.245, 1.211]], "H": [[0.634, 7.206, 6.528], [9.212, 7.746, 7.836], [6.594, 0.639, 5.951], [5.939, 9.845, 2.5], [4.694, 9.089, 1.62], [2.689, 7.085, 2.473], [3.202, 9.273, 2.583], [4.935, 6.535, 9.477], [4.909, 0.607, 6.71], [8.846, 9.674, 0.338], [5.484, 0.803, 9.445], [6.856, 1.711, 1.629], [4.337, 2.248, 6.639], [4.999, 0.836, 4.579], [6.025, 3.495, 2.445], [5.897, 8.033, 3.699], [7.452, 9.807, 1.038], [1.39, 7.286, 1.283], [9.848, 3.189, 9.726], [7.478, 4.22, 7.581], [1.7, 7.714, 9.043], [3.907, 8.284, 4.075], [1.688, 3.193, 9.255], [2.356, 2.6, 5.391], [1.784, 0.154, 6.499], [7.877, 8.836, 7.948], [3.696, 3.562, 7.496], [6.634, 5.795, 2.098], [1.402, 1.608, 7.612], [4.194, 8.086, 0.676], [2.006, 6.997, 4.372], [3.216, 7.702, 8.172], [9.64, 9.039, 1.9], [1.497, 9.023, 7.877], [5.422, 2.818, 7.724], [0.936, 6.267, 2.994], [0.358, 8.925, 9.52], [5.344, 8.687, 5.676], [2.874, 9.513, 4.787], [7.641, 4.354, 2.805], [1.876, 1.01, 4.853], [3.368, 0.861, 3.091], [8.03, 8.7, 2.787], [5.305, 4.759, 6.535]], "Si": [[8.685, 6.717, 3.894], [7.597, 1.417, 8.485], [0.016, 8.533, 4.621], [7.663, 7.965, 5.773], [7.553, 3.855, 4.569], [9.446, 2.974, 6.787], [0.78, 9.63, 2.786], [7.737, 1.3, 2.973], [8.308, 5.525, 6.005], [8.499, 3.755, 1.625], [6.788, 2.897, 0.281], [3.57, 1.97, 0.751], [5.214, 4.251, 8.895], [5.416, 5.175, 4.011], [1.012, 1.21, 0.66], [9.028, 0.701, 5.434]]}}, "run_times": ["melt and quenches on learned NEPs in LAMMPS, and an anneal on PET-MAD-S 1.6, 6 runs (127 to 133 atoms): 4,499 to 6,171 s each on 4 vCPUs (Intel Xeon).", "r²SCAN+rVV10 relaxation in VASP, 4 runs (127 to 133 atoms): 420 to 836 s each on 16 vCPUs (AMD EPYC, Intel Xeon).", "r²SCAN response to a field in VASP, with no result: 3,375 s on 16 vCPUs (AMD EPYC).", "r²SCAN+rVV10 elastic constants in VASP, 4 runs (127 to 133 atoms): 607 to 1,584 s each on 16 vCPUs (AMD EPYC, Intel Xeon).", "HSE06 levels in VASP, 2 runs (127 to 133 atoms): 54 to 71 s each on 16 vCPUs (AMD EPYC, Intel Xeon).", "r²SCAN optical spectrum in VASP, 2 runs (127 to 133 atoms): 249 to 333 s each on 16 vCPUs (AMD EPYC).", "r²SCAN response to a field in VASP (127 atoms): 1,127 s on 16 vCPUs (Intel Xeon).", "r²SCAN+rVV10 force constants in VASP (127 atoms): 714 s on 16 vCPUs (Intel Xeon)."]}